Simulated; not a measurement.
{"formula": "TiCrIr2B2", "space_group": "P-62m", "property": "magnetic ground state among collinear orders", "method": {"name": "r²SCAN", "program": "dft", "known_error": "On metals of V to Ni other than oxides and halides in our tests, it told rightly whether a magnet has a net moment or is an antiferromagnet in 82 of 96, made strong magnets' net moments 14% too large on average, and gave moments to 13 of 22 that have no magnetic order. Its competing phases and elements may have used one too. Put on one zero, their energies agreed within 0.13 meV per atom in nine of ten, but about one magnetic run in fifty ended in another state."}, "notes": ["The moments are spins alone, and a site's is that within a sphere whose radius is about 0.4 of its atom's shortest bond.", "A label such as B3 counts that element's sites, in the structure's order.", "The values with spin–orbit coupling rest on a further run, with no atom moved and the spins started along c. All the others leave it out.", "Moments that are too large can reverse the polarisation's sign, as they do in iron.", "r²SCAN puts the magnetic metals Cr, Fe and Co too low in energy beside many of their compounds, so one that has been made can seem unstable, most of all where that element is among its competing phases.", "In our tests r²SCAN made most magnetic metals' net moments too large, a few by over half. A weak moment can be several times too large, and even a large one may not be real."], "caution": "Some of these results are doubtful; see the notes after them.", "values": {"magnetic_order": "ferrimagnetic", "kind_of_order_is_decided_in_this_method": false, "net_moment_μB_per_formula_unit": 0.69, "magnetisation_T": 0.12, "site_moments_μB": {"Ti": [-0.02, -0.09], "Cr": [1.92, -1.85], "Ir": [0.03, -0.02], "B3": [0.0, -0.05]}, "spin_polarisation_at_fermi_level_percent": -21, "with_spin_orbit": {"sizes_of_spin_moments_μB": {"Cr": 1.89}, "net_spin_moment_μB_per_formula_unit": 0.7}, "without_it_on_the_same_k_points": {"sizes_of_spin_moments_μB": {"Cr": 1.89}, "net_spin_moment_μB_per_formula_unit": 0.7}, "list_of_orders": [{"order": "the ground state's order (spins opposed in 2/3 of the Cr–Cr pairs at 2.60 Å, none at 3.20 Å and 4/9 at 6.41 Å)", "energy_meV_per_magnetic_atom": -63}, {"order": "spins opposed in 2/3 of the Cr–Cr pairs at 2.60 Å, none at 3.20 Å and 2/9 at 6.41 Å", "energy_meV_per_magnetic_atom": -56}, {"order": "spins opposed in none of the Cr–Cr pairs at 2.60 Å, none at 3.20 Å and 4/9 at 6.41 Å", "energy_meV_per_magnetic_atom": -9.8}, {"order": "parallel spins", "energy_meV_per_magnetic_atom": 0}]}, "measured": ["Measured on TiCrIr2B2 (phase not stated): saturation moment per atom 0.0083 μB (2 K, at 5 T)."], "structure": {"cell": {"a": 8.5, "c": 3.246}, "sites": [["Ti", "3f", 0.415, 0, 0], ["Cr", "3f", 0.8244, 0, 0], ["Ir", "6k", 0.1873, 0.7259, 0.5], ["B", "1b", 0, 0, 0.5], ["B", "2c", "1/3", "2/3", 0], ["B", "3g", 0.2035, 0, 0.5]], "relaxed_in": "r²SCAN", "starting_structure": "a calculated one from the Materials Project"}, "ground_state": {"method": "r²SCAN", "program": "dft", "energy_above_hull_meV_per_atom": 46}, "notes_on_the_results": {"notes": ["By their coarse meshes of k-points, the list's energies can be several meV off.", "The polarisation is averaged over about 0.1 eV, and is negative since it favours the minority spin.", "The magnetic order is undecided, since most of the net moment is that of Cr spins, alone or in chains or layers, on which the other spins' couplings largely cancel, and no order was obtained that differs only in that these alternate. The values are for the one that ends lowest. Spins are opposed in 2/3 of the Cr–Cr pairs at 2.59 Å and in none at 3.25 Å.", "This is the lowest state found from 14 collinear starts. The list's distances and energies, per Cr, are from rougher runs with fewer k-points, on the structure relaxed from parallel spins. With the two compared states relaxed and with the full k-points, this state lies 85 meV per Cr below parallel spins. The list leaves out further states, from +42 up.", "By our own fit to the orders' energies, the Cr–Cr pairs at 2.60 Å favour opposed spins, yet this order has 1/3 of them parallel. So a non-collinear order, which this search leaves out, is likely to be lower.", "In its magnetic order, a distortion strains the crystal by up to 0.2% and shifts atoms by up to 0.03 Å, which is averaged out in the structure that is given."]}}